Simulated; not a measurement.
{"formula": "Th(AsO4)Cl", "space_group": "C2/m", "property": "electric field gradients and quadrupole couplings", "method": {"name": "r²SCAN", "program": "dft", "known_error": "In our tests on 74 crystals, 83 quadrupole couplings of various elements lay typically 10% from the measured ones, and within 25% four times in five, though small ones can be far off."}, "notes": ["The gradients are for atoms at rest. Vzz is the tensor's principal value of largest size. A coupling is the size of eQVzz/h, for the isotope's tabulated quadrupole moment Q (Stone, IAEA, INDC(NDS)-0833, 2021). A site's number counts its element's sites in the structure's order.", "Spin–orbit coupling is left out, which can move the gradients at and beside Th. In our tests it moved some heavy elements' by next to nothing, and Bi's in Bi₂Se₃ by over half.", "We haven't compared a gradient at Th with measurement, so the known error doesn't cover it.", "The remaining notes are on the crystal's structure and ground state.", "The gap in r²SCAN is typically 20 to 30% too narrow, by our tests."], "structure": {"cell": {"a": 10.189, "b": 7.197, "c": 6.812, "beta": 105.19}, "sites": [["Th", "4i", 0.236, 0, 0.1422], ["As", "4i", 0.3636, 0, 0.7325], ["O", "4i", 0.2829, 0, 0.4865], ["O", "4i", 0.4686, 0, 0.229], ["O", "8j", 0.1899, 0.3205, 0.1431], ["Cl", "4i", 0.0209, 0, 0.7674]], "relaxed_in": "r²SCAN", "starting_structure": "a calculated one from the Alexandria database"}, "values": {"sites": {"Th": {"Vzz_1e21_V_per_m2": 5.81, "asymmetry": 0.24, "isotope": "229Th", "quadrupole_coupling_size_MHz": 437, "highest_NQR_line_MHz": 130}, "As": {"Vzz_1e21_V_per_m2": 6.13, "asymmetry": 0.53, "isotope": "75As", "quadrupole_coupling_size_MHz": 46.1, "highest_NQR_line_MHz": 24.1}, "O1": {"Vzz_1e21_V_per_m2": 13.5, "asymmetry": 0.21, "isotope": "17O", "quadrupole_coupling_size_MHz": 8.36, "highest_NQR_line_MHz": 2.49}, "O2": {"Vzz_1e21_V_per_m2": 13.9, "asymmetry": 0.12, "isotope": "17O", "quadrupole_coupling_size_MHz": 8.62, "highest_NQR_line_MHz": 2.58}, "O3": {"Vzz_1e21_V_per_m2": 12.2, "asymmetry": 0.29, "isotope": "17O", "quadrupole_coupling_size_MHz": 7.55, "highest_NQR_line_MHz": 2.23}, "Cl": {"Vzz_1e21_V_per_m2": 4.19, "asymmetry": 0.57, "Vzz_axis": "towards a neighbouring O", "isotope": "35Cl", "quadrupole_coupling_size_MHz": 8.28, "highest_NQR_line_MHz": 4.36}}}, "ground_state": {"method": "r²SCAN", "program": "dft", "energy_above_hull_meV_per_atom": 0, "magnetic_order": "none"}, "notes_on_the_results": {"notes": ["By Löwdin's projections, Cl's p orbital along the axis of Vzz holds 1.74 electrons, and the two across it 1.85 each on average. These counts move charge from anions to cations, so they compare only between sites with like neighbours, and to about 0.03 electron. In our tests an imbalance of under 0.2 electron followed the gradient poorly."]}, "run_times": {"this_property": ["r²SCAN single point with electric field gradients (14 atoms, 180 k-points): 10 s on 16 vCPUs (Intel Xeon).", "r²SCAN single point (14 atoms, 180 k-points): 13 s on 16 vCPUs (Intel Xeon).", "Together these used 6.1 vCPU-minutes."]}}